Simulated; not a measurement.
{"formula": "Sc2TeS2", "space_group": "Immm", "property": "effective masses", "method": {"name": "r²SCAN+rVV10 without spin–orbit coupling or phonons, as the bare bands' conductivity masses, averaged over each edge's carriers at 300 K", "program": "The DFT code and BoltzTraP2 26.3.1", "known_error": "In our tests against HSE06 with spin–orbit coupling, r²SCAN's mean masses were 8% off for the electrons of 12 semiconductors and 13% off for the holes of nine, which were mostly too light."}, "notes": ["A carrier's mass is the harmonic mean over directions.", "The distance to the next band is the least at one k-point, among the states within 0.1 eV of the edge.", "Spin–orbit coupling on its heavy atoms can change the masses markedly.", "Coordinates of k are in the reciprocal axes of the conventional cell.", "The remaining notes are on the crystal's structure and ground state.", "Without spin–orbit coupling, a narrow gap in r²SCAN+rVV10 of a compound of Sb, Te, Hg or Tl can be too wide as well as too narrow."], "values": {"electron_mass_mₑ": 0.66, "electron_masses_by_direction_mₑ": {"along c": 0.45, "along b": 0.75, "along a": 1.0}, "electron_density_of_states_mass_mₑ": 1.1, "effective_density_of_conduction_states_at_300_K_per_cm3": 2.9e+19, "conduction_bottom_at": "near k = (0.28, 0, 1)", "distance_to_the_next_conduction_band_eV": 0.42, "hole_mass_mₑ": 0.31, "hole_masses_by_direction_mₑ": {"along a": 0.15, "along c": 0.56, "along b": 0.84}, "hole_density_of_states_mass_mₑ": 0.39, "effective_density_of_valence_states_at_300_K_per_cm3": 6.1e+18, "valence_top_at": "Γ", "distance_to_the_next_valence_band_eV": 0.42}, "structure": {"cell": {"a": 3.899, "b": 5.079, "c": 12.535}, "sites": [["Sc", "4i", 0, 0, 0.1706], ["Te", "2b", 0, 0.5, 0.5], ["S", "4j", 0.5, 0, 0.3044]], "relaxed_in": "r²SCAN+rVV10", "starting_structure": "a calculated one, made by putting other elements into a structure from the Materials Project or the Crystallography Open Database and relaxing it with the learned potential PET-OMat"}, "ground_state": {"method": "r²SCAN+rVV10", "program": "dft", "energy_above_hull_meV_per_atom": 25, "magnetic_order": "none"}, "run_times": {"this_property": ["r²SCAN+rVV10 single point with band energies, 4 runs (5 atoms, 72 k-points): from 4 s (bands at 1 k-point) to 10 s (bands at 248 k-points) on 4 vCPUs (AMD EPYC), summing to 27 s.", "r²SCAN+rVV10 single point with band energies, 3 runs (5 atoms, 72 k-points): from 5 s (bands at 284 k-points) to 5 s (bands at 320 k-points) on 16 vCPUs (AMD EPYC), summing to 15 s.", "BoltzTraP2, band interpolation and Boltzmann transport (5 atoms, 3 bands, 628 irreducible k-points): 45 s on 4 vCPUs (AMD EPYC).", "Together these used 8.8 vCPU-minutes."]}}